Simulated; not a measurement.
{"formula": "CrPSe3", "space_group": "P-1", "property": "refractive index and optical absorption", "method": {"name": "r²SCAN+rVV10 by independent particles, moved to HSE06's gap, without excitons, local fields, phonons or spin–orbit coupling", "program": "dft", "known_error": "We have no test on magnets, and in our tests on 54 other crystals with direct gaps over 1.2 eV, it missed the refractive index measured below the gap by 3% on average."}, "notes": ["In a magnet one shift for all transitions is crude, and those within an ion's own shell, which colour many such crystals, are missing. Local fields would lower the index and the absorption most for light polarised perpendicular to its layers. In our tests on four layered semiconductors, that index less the one within the layers was 0.2 to 0.6 too high, so a large birefringence may be half the real one, and a small one many times too small or of the wrong sign.", "HSE06 can open a false gap in a magnetic chalcogenide, pnictide or intermetallic compound of V, Cr, Fe, Co or Ni that is really a metal, or make a real gap far too wide: in one of our tests three times the measured one.", "The onsets share the error of HSE06's gap. In our tests on 44 magnetic insulators of 3d metals, HSE06 missed the measured gap, mostly an edge of absorption, by 0.7 eV on average, and was usually too wide.", "Coordinates of k are in the reciprocal axes of the conventional cell.", "The remaining notes are on the crystal's structure and ground state.", "Without a U, the gap in r²SCAN+rVV10 of a compound with moments on an open d shell can be several times too narrow.", "r²SCAN+rVV10 can choose the wrong magnetic order, or give one to a crystal that really has none."], "caution": "The crystal's structure or ground state is in some doubt; see the notes after the results.", "structure": {"cell": {"a": 6.213, "b": 7.341, "c": 9.872, "alpha": 80, "beta": 89.11, "gamma": 88.53}, "sites": [["Cr", "2i", 0.2427, 0.0675, 0.4084], ["Cr", "2i", 0.243, 0.4003, 0.0775], ["P", "2i", 0.2425, 0.9354, 0.8383], ["P", "2i", 0.2552, 0.6967, 0.7238], ["Se", "2i", 0.0724, 0.7132, 0.0333], ["Se", "2i", 0.0761, 0.1208, 0.6287], ["Se", "2i", 0.079, 0.3848, 0.3171], ["Se", "2i", 0.3791, 0.0629, 0.1615], ["Se", "2i", 0.4313, 0.4452, 0.8367], ["Se", "2i", 0.4319, 0.7617, 0.5208]], "relaxed_in": "r²SCAN+rVV10", "starting_structure": "a calculated one from the Open Quantum Materials Database"}, "values": {"refractive_index_at_long_wavelengths": 3.53, "electronic_permittivity": 12.7, "refractive_index_at_589_nm": 3.74, "refractive_index_at_589_nm_by_polarisation": {"nearly perpendicular to the ab plane": 3.55, "at 13° from b": 3.31, "at 10° from a": 4.31}, "birefringence_at_long_wavelengths": 1.135, "birefringence_at_589_nm": 1.001, "abbe_number": null, "onset_of_direct_absorption_at_1_per_μm_eV": 0.89, "onset_above_band_gap_eV": 0.1, "onset_of_direct_absorption_at_10_per_μm_eV": 1.56, "direct_absorption_at_589_nm_per_μm": 30, "efficiency_of_an_ideal_solar_cell_0.5_μm_thick_by_direct_absorption_percent": 23.8}, "ground_state": {"method": "r²SCAN+rVV10", "program": "dft", "energy_above_hull_meV_per_atom": 24, "magnetic_order": "ferromagnetic"}, "notes_on_the_results": {"notes": ["Every transition is moved up by 0.41 eV, which makes the least direct gap 0.85 eV, as in HSE06. The band gap in HSE06 is 0.79 eV, and without phonons nothing is absorbed between the two.", "The transition across r²SCAN+rVV10's least direct gap, at a point near k = (0.47, 0.16, 0.45), is forbidden or nearly so: its Kane energy 2|p|²/m is under 0.01 eV. The first transition at that point whose mean Kane energy is 1 eV or more lies 1.41 eV higher.", "Some polarisation reaches 1 per μm at 0.86 eV, and at 1.05 eV all of them do, a spread of 0.18 eV. The first polarisation lies at 35° from c and the last at 50° from b, 72° apart. In between, the strongest absorption falls back to 2.0 per μm, at 0.96 eV.", "Up to 8 eV, the mean ε₂, smoothed by 0.1 eV, has peaks of 9.9 at 2.1 eV and 11 at 4.1 eV.", "Light of 589 nm lies above the direct gap, so the index there is the real part of a complex one, which we haven't tested and which can change fast with the wavelength. The mean index doesn't rise from 656 nm to 486, where it is 3.89 and 3.28, so it has no Abbe number.", "The mean indices, the absorption, its onsets and the efficiency are from n and k averaged over the three principal polarisations, whose permittivities are the eigenvalues of the complex tensor. The electronic permittivity is the mean of those eigenvalues in the static limit, and so needn't be the mean index squared. At 589 nm the three polarisations have indices of 3.20, 3.73 and 4.29, and coefficients 4πk/λ of 15, 49 and 26 per μm. The principal polarisations aren't all linear here, so their indices differ from those of linear ones, which give the birefringence. The onsets that are given for single polarisations are for linear ones, which needn't be these. Where the polarisations differ much, a real film or powder can be far from their mean, depending on its grains' size and orientation.", "Sunlight (AM1.5G) offers 54.9 mA/cm² above the band gap of 0.79 eV, of which a film 500 nm thick on a mirror, with no reflection at its front, absorbs 50.7 by direct transitions. With only the radiative loss of a perfect absorber with that gap, a film's efficiency would be 23.8%.", "The remaining notes are on the crystal's structure and ground state.", "The crystal's relaxation began in space group R-3 with 10 atoms in the primitive cell, and didn't keep that symmetry.", "The gap depends on the magnetic order: on the k-points of the final runs in r²SCAN+rVV10, an order with opposed spins at +18.6 meV per Cr has a gap about 0.5 eV wider than the given order's."]}, "run_times": {"this_property": ["HSE06 single point with band energies, 2 runs (20 atoms, 18 k-points, bands at 14 k-points, spin-polarised): 3.0 to 3.4 min each on 16 vCPUs (Intel Xeon).", "PBEsol+U single point, 6 runs (20 atoms, 8 k-points, spin-polarised): 21 to 25 s each on 4 vCPUs (Intel Xeon), summing to 2.3 min.", "PBEsol+U search for the lowest filling of the orbitals (20 atoms, 8 k-points, spin-polarised, light settings): 44 s on 4 vCPUs (Intel Xeon).", "r²SCAN+rVV10 single point with independent-particle optics (20 atoms, 90 k-points, 243 bands, k·p interpolation between the k-points, spin-polarised): 2.9 min on 16 vCPUs (Intel Xeon).", "r²SCAN+rVV10 single point with independent-particle optics (20 atoms, 90 k-points, 1 k-point for the optics, 45 empty bands, spin-polarised): 4.4 min on 16 vCPUs (Intel Xeon).", "Together these used 3.9 vCPU-hours."]}}